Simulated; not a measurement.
{"compound": "Sn(Me)3(OH)", "formula": "C3H10OSn", "g_per_mol": 180.8, "ligands_with_charges_guessed_from_their_bond_lengths": {"Me": "[CH3-]", "OH": "[OH-]"}, "crystal": "The start is a measured structure (at 120 K, Anderson et al., 2011, doi:10.1021/cg101464j; COD 4500357). Some of its sites were disordered, and only one of each was kept. As it's used here, it's in P2_1/c and is made of endless chains, with 4 C3H10OSn in a primitive cell.", "method": "Plane-wave PAW DFT in VASP 6.6.1, at 520 eV, without spin–orbit coupling. rev-vdW-DF2 relaxed the crystal, with its cell and in its starting symmetry unless a mode at Γ proved clearly unstable, and the free molecule. r²SCAN-D4, r²SCAN+rVV10 and, in all but the dearest crystals, PBE0-D4 are single points on those structures. The compound is taken to stay this crystal and to evaporate whole: melting, other crystal forms, the loss of a ligand and decomposition weren't calculated, so a value doesn't show that it can be sublimed. Each molecule is in a cube that keeps it over 9 Å from its images, with a dipole correction. The crystal's k-mesh is 3×2×2 for its energies, in a primitive cell of 6.7×8.3×10.3 Å. PBE0's exact exchange is cut off at 7 Å in both phases. No other size of molecule was tried in the vapour. Every method shares rev-vdW-DF2's harmonic vibrations. The crystal has no thermal expansion or disorder, which overstates the entropy of sublimation and the pressure. The gas is ideal, with one conformer and any mirror image. Above its melting point the real pressure is the liquid's, which is lower. The vibrations come from finite differences, of 0.007 Å in the gas and 0.015 Å in the crystal, in a cell of 120 atoms at one k-point, with Phonopy and no dipole–dipole correction. Imaginary modes count as real, and none as under 8 cm⁻¹. By our own approximation, each group that can turn has a weak further spring, so that its entropy tends to a free rotor's and doesn't grow without limit.", "known_errors": ["In a check against measurements, rev-vdW-DF2 met our marks for enthalpies and temperatures, but missed our mark for changes between like compounds. They're mostly halides, carbonyls, cyclopentadienyls and β-diketonates, with no amide or alkoxide. Some vibrations, single points and gases' shapes were redone after its first scores.", "On 69 measured crystals the enthalpy's mean error was 13% in rev-vdW-DF2, 13% in r²SCAN-D4, 19% in r²SCAN+rVV10 and 11% in PBE0-D4, with biases of +8%, +3%, +17% and +3%. Part of that is the measurements', as two of one compound differ by 13% on average, in the 39 that have several. In rev-vdW-DF2 the change between 92 like pairs was off by 14 kJ/mol (81% of its mean size), with the right sign in 40 of the 53 changes of 10 kJ/mol or more.", "On 29, the kelvins at which a measured pressure is reached were off by 8%, 12%, 8% and 12%, in that order of methods, and the pressures by a mean 1.0, 1.6, 1.0 and 1.7 powers of ten. For the 16 metal-organics, hypothetical packings included, log10 of the calculated pressure over the measured one averaged +1.2, +1.9, +0.1 and +2.4, and 9 M(acac)3's entropies of sublimation were 12 to 20% too high, which r²SCAN+rVV10's high enthalpies offset.", "Hypothetical packings were off by 24% in 25 enthalpies and 15% in 6 temperatures, in rev-vdW-DF2. The worst temperature, ZrBr4's, was off by -44%.", "A second DFT program, our DFT code, repeated 44 early crystals' static energies on the same structures. It differed by a mean 1.5% in r²SCAN+rVV10, but was always lower in rev-vdW-DF2: by 4 to 7% for compounds with carbon, and by up to 18% for halides.", "In small crystals, 680 eV (six tested) or finer grids (five) moved the static energies by 0.6% at most. Another 3 Å on the least vacuum and the mesh's least repeat (eleven) moved them by up to 0.3%, or 2% in SbI3. A larger cell for the vibrations moved six crystals' entropies by up to 1.6%, and their lowest optical modes by up to 7%, but in 39 whose first cell had forces of over 0.04 eV/Å it moved the entropy by up to 6%, and in 17 of those a low mode by 10 to 58%. ", "For a random 30 early molecules of over 35 atoms, a longer search of the gas's shapes, from another seed, gained at most 0.6 kJ/mol (0.3% of the static energy). "], "spin": {"net_unpaired_electrons": "0", "about": "No other spin of the crystal's own molecule was calculated."}, "sublimation": [{"change": "Sn(Me)3(OH), crystal → Sn(Me)3(OH), gas", "static_energy_kJ_per_mol": {"rev-vdW-DF2": 93.4, "r²SCAN-D4": 98.6, "r²SCAN+rVV10": 106.7, "PBE0-D4": 92.6, "range": "14.1 kJ/mol, 14% of their mean size"}, "enthalpy_at_298_K_kJ_per_mol": {"rev-vdW-DF2": 86.2, "r²SCAN-D4": 91.4, "r²SCAN+rVV10": 99.5, "PBE0-D4": 85.3, "range": "14.2 kJ/mol, 16% of their mean size"}, "entropy_at_298_K_and_1_bar_J_per_mol_K": 215, "zero_point_change_kJ_per_mol": -6.8}, {"change": "2 Sn(Me)3(OH), crystal → Sn2C6H20O2 (the dimer), gas", "static_energy_kJ_per_mol": {"rev-vdW-DF2": 157.3, "r²SCAN-D4": 163.5, "r²SCAN+rVV10": 177.6, "PBE0-D4": 152.8, "range": "24.8 kJ/mol, 15% of their mean size"}, "enthalpy_at_298_K_kJ_per_mol": {"rev-vdW-DF2": 149.6, "r²SCAN-D4": 155.8, "r²SCAN+rVV10": 169.9, "PBE0-D4": 145.1, "range": "24.8 kJ/mol, 16% of their mean size"}, "entropy_at_298_K_and_1_bar_J_per_mol_K": 287, "zero_point_change_kJ_per_mol": -9.7}], "vapour_pressure_over_the_crystal": {"°C": [0, 25, 50, 100], "log10_Pa": {"r²SCAN-D4": [-1.2, 1.5, 3.4], "r²SCAN+rVV10": [-2.8, -1.2], "PBE0-D4": [-0.1, 1.3, 2.4, 4.3]}, "K_at_which_it_is_133_Pa_(1_Torr)": {"rev-vdW-DF2": 319, "r²SCAN-D4": 338, "r²SCAN+rVV10": 369, "PBE0-D4": 316, "range": "53 K, 16% of their mean size"}, "share_of_the_molecules_there": {"Sn(Me)3(OH)": {"rev-vdW-DF2": 1.0, "r²SCAN-D4": 1.0, "r²SCAN+rVV10": 1.0, "PBE0-D4": 1.0}, "Sn2C6H20O2 (the dimer)": {"rev-vdW-DF2": 2.3e-07, "r²SCAN-D4": 6.2e-07, "r²SCAN+rVV10": 5.8e-07, "PBE0-D4": 7.1e-07}}}, "parts_of_the_first_static_energy_kJ_per_mol": {"the_D4_term_of_r²SCAN-D4": 31.8, "the_D4_term_of_PBE0-D4": 61.2}, "in_rev-vdW-DF2": {"crystal": {"stability": "In its first symmetry it had an imaginary mode at Γ, so it was pushed along that and relaxed again. That lowered it by 1.9 kJ/mol, and every value is of this lower form, of which the measured one may be an average.", "density_g_per_cm3": 2.093, "lowest_optical_modes_at_Γ_cm-1": "32 47 54 58 62 65 75 77 78 79 84 89", "space_group": "P2_12_12_1", "hall_symbol": "P 2ac 2ab", "cell_Å_and_degrees": [6.654, 8.347, 10.334, 90.0, 90.0, 90.0], "fractional_sites": "Sn 0.0086 0.1575 0.7511; O 0.1210 0.4080 0.7719; C 0.3125 0.0658 0.7453; C 0.8577 0.1687 0.9365; C 0.8542 0.2248 0.5761; H 0.2197 0.4104 0.8420; H 0.3531 0.0125 0.8391; H 0.4153 0.1652 0.7235; H 0.3246 0.9732 0.6700; H 0.9303 0.0822 0.0020; H 0.8687 0.2899 0.9774; H 0.6997 0.1346 0.9227; H 0.8887 0.1396 0.4980; H 0.9015 0.3455 0.5469; H 0.6912 0.2240 0.5931"}, "gas": {"Sn(Me)3(OH)": {"search": "The learned potential OrbMol-v2 relaxed 32 shaken starts, with its groups turned and its ligands swung about the metal. DFT relaxed the shape that it has in the crystal's start, and the potential's lowest. The second ended lower, by 0.6 kJ/mol.", "net_unpaired_electrons": 0, "ligand_atoms_at_bonding_distance": "Sn has 3 C and 1 O", "dipole_D": 2.22, "symmetry_within_0.3_Å": {"symmetry_number": 1}, "lowest_modes_cm-1": "42 69 74 107 121 128 130 152 154 481 506 517", "structure_Å": "Sn -0.024 0.024 -0.032; O 1.050 -1.064 1.280; C -1.072 -1.364 -1.319; C -1.303 1.110 1.314; C 1.364 1.271 -1.128; H 1.707 -1.641 0.854; H -1.665 -2.052 -0.703; H -0.350 -1.940 -1.912; H -1.741 -0.821 -2.001; H -1.897 0.397 1.900; H -0.684 1.708 1.995; H -1.978 1.774 0.758; H 0.820 1.948 -1.800; H 2.038 0.643 -1.725; H 1.957 1.864 -0.419"}, "Sn2C6H20O2 (the dimer)": {"search": "The learned potential OrbMol-v2 relaxed 40 shaken starts, with its groups turned and its ligands swung about the metal. DFT relaxed the shape that it has in the crystal's start, and the potential's lowest. The second ended lower, by 0.6 kJ/mol.", "net_unpaired_electrons": 0, "ligand_atoms_at_bonding_distance": "Sn has 3 C and 1 O (×2)", "dipole_D": 5.89, "symmetry_within_0.3_Å": {"symmetry_number": 1, "is_chiral": true}, "lowest_modes_cm-1": "30 39 41 54 60 70 72 75 81 87 94 99", "structure_Å": "Sn 1.546 -1.303 -1.042; Sn -1.458 1.221 0.979; O -2.191 2.525 2.367; O -0.291 -0.432 -0.963; C 1.346 -2.935 -2.441; C 1.792 -1.912 1.005; C 2.917 0.228 -1.704; C 0.513 2.087 0.924; C -1.718 -0.701 1.935; C -2.720 1.559 -0.748; H -3.093 2.312 2.661; H -0.647 -0.205 -1.841; H 0.529 -3.593 -2.116; H 1.121 -2.544 -3.442; H 2.279 -3.513 -2.486; H 2.754 -2.428 1.133; H 1.767 -1.030 1.658; H 0.976 -2.591 1.284; H 3.928 -0.190 -1.809; H 2.590 0.620 -2.676; H 2.935 1.044 -0.970; H 1.259 1.392 1.334; H 0.487 2.994 1.543; H 0.788 2.344 -0.107; H -0.970 -0.826 2.730; H -2.719 -0.744 2.385; H -1.610 -1.501 1.193; H -2.141 2.038 -1.550; H -3.546 2.225 -0.463; H -3.127 0.607 -1.114"}}}, "run_times": ["rev-vdW-DF2 relaxation of a crystal and its cell in VASP, 2 runs (60 atoms): 556 to 616 s each on 16 vCPUs (AMD EPYC, Intel Xeon).", "rev-vdW-DF2 force constants of a crystal by finite differences in VASP, 2 runs (120 atoms): 3,540 to 6,163 s each on 16 vCPUs (AMD EPYC).", "phonons and free energies from the force constants, in Phonopy, 2 runs (60 atoms): 3 to 4 s each on 4 vCPUs (AMD EPYC, Intel Xeon).", "single points on a crystal, up to r²SCAN+rVV10, in VASP (60 atoms): 176 s on 16 vCPUs (Intel Xeon).", "single points on a crystal, up to PBE0, in VASP (60 atoms): 1,728 s on 16 vCPUs (AMD EPYC).", "a search of a molecule's shapes, with the learned potential OrbMol-v2, 4 runs (15 to 30 atoms): 38 to 128 s each on 8 vCPUs (AMD EPYC, Intel Xeon).", "rev-vdW-DF2 relaxation of a molecule in VASP, 4 runs (15 to 30 atoms): 144 to 896 s each on 16 vCPUs (AMD EPYC).", "rev-vdW-DF2 force constants of a molecule by finite differences in VASP, 5 runs (15 to 30 atoms): 1,509 to 1,863 s each on 16 vCPUs (AMD EPYC, Intel Xeon).", "single points on a molecule, up to r²SCAN+rVV10, in VASP, 2 runs (15 to 30 atoms): 128 to 382 s each on 16 vCPUs (AMD EPYC).", "single points on a molecule, up to PBE0, in VASP, 2 runs (15 to 30 atoms): 68 to 250 s each on 16 vCPUs (AMD EPYC, Intel Xeon)."]}